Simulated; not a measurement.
{"formula": "Mg4In7Ga", "space_group": "P-1", "property": "optical response and colour of a metal", "method": {"name": "r²SCAN", "program": "dft", "known_error": "In our tests on 21 metals, its reflectance near 633 nm missed the measured one by 4 percentage points in the median, but by 19 to 28 in copper, TiN and AuAl₂, and in an earlier test by 38 in VN."}, "notes": ["The spectrum is that of independent particles, without local fields or spin–orbit coupling. The free electrons' damping isn't calculated, but taken as 0.1 eV. The transitions between bands are smeared by 0.1 eV, and their lifetimes, which would smooth peaks and dips, are left out.", "A reflectance is a flat surface's at normal incidence, and the colour is that of its mirror reflection in daylight. They and ε are means over polarisations. The film is free-standing and has that mean ε, and the sunlight is AM1.5G. The sphere is far smaller than the wavelength, and a value for a range is a mean over photon energy.", "The lowest plasmon is taken as the first energy at which ε₁ rises through zero with an ε₂ under 2, or under 5 if that zero is sharp. The strongest peak of energy loss can lie far higher. Over 8 eV ε₁ often grazes zero, so the plasmon can be many eV wide, and another zero could have counted. Its energy hasn't been tested against measurement.", "The remaining notes are on the crystal's structure and ground state.", "The crystal's structure is within 0.1 Å of space group C2/m."], "values": {"unscreened_plasma_energy_of_free_electrons_eV": 6.91, "least_unscreened_plasma_energy_over_polarisations_eV": 6.64, "polarisation_of_plasmon_and_onset": "none, as they are those of the mean ε", "lowest_plasmon_eV": 11.53, "interband_onset_eV": null, "reflectance_percent": {"450 nm": 89, "550 nm": 88, "633 nm": 88, "650 nm": 88}, "permittivity_at_633_nm": {"ε1": -42, "ε2": 20}, "interband_ε2": {"0.5 eV": 236, "0.75 eV": 142, "1 eV": 82, "1.25 eV": 53, "1.5 eV": 40, "2 eV": 18, "3 eV": 4.9, "5 eV": 0.97}, "plasmonic_quality_−ε1/ε2_at_633_nm": 2.0, "colour_CIELAB": {"L*": 95, "a*": 0, "b*": 0, "C*": 1}, "sunlight_absorbed_by_an_opaque_piece_percent": 12, "daylight_through_a_10_nm_film_percent": 13, "width_of_hyperbolic_range_eV": 0.0, "absorption_of_a_small_sphere_in_water_um2_per_um3": {"400 to 700 nm": 3.9, "700 to 1350 nm": 1.2}, "mean_interband_ε2_from_800_to_2500_nm": 99}, "structure": {"cell": {"a": 4.448, "b": 5.541, "c": 12.574, "alpha": 90.1, "beta": 99.86, "gamma": 113.78}, "sites": [["Mg", "2i", 0.004, 0.3507, 0.656], ["Mg", "2i", 0.254, 0.5944, 0.9148], ["In", "1a", 0, 0, 0], ["In", "2i", 0.2478, 0.2394, 0.2542], ["In", "2i", 0.2548, 0.9271, 0.5822], ["In", "2i", 0.4876, 0.809, 0.1672], ["Ga", "1h", 0.5, 0.5, 0.5]], "relaxed_in": "r²SCAN", "starting_structure": "a calculated one from the Alexandria database"}, "ground_state": {"method": "r²SCAN", "program": "dft", "energy_above_hull_meV_per_atom": 48, "magnetic_order": "none"}, "notes_on_the_results": {"notes": ["The free electrons' plasma energy is 6.91 eV (7.1 at 39° from b, 7.0 at 22° from a and 6.6 at 49° from c). With the transitions between bands, the lowest plasmon lies at 11.53 eV, where the mean ε₁ rises through zero and ε₂, with the free electrons' part, is 0.08.", "The mean ε₂ of the transitions between bands is already over 1 at 0.3 eV, the lowest energy that is looked at, so no onset is given. A clear window, in which it stays under 1 just above the plasmon, is looked for only where the plasmon lies under 5 eV.", "At 633 nm, depending on the polarisation, the reflectance runs from 85 to 90%, a contrast of 5 points.", "The absorption of a small sphere of it in water has no strong, clear peak between 0.5 and 5 eV, but rises to 76 μm² per μm³ by 5 eV. The sphere's plasmon needs ε₁ near −3.5 and a small ε₂."]}, "run_times": {"this_property": ["r²SCAN single point with independent-particle optics (12 atoms, 240 k-points, 60-point k-mesh for the optics, 153 bands, k·p interpolation between the k-points): 87 s on 16 vCPUs (AMD EPYC)."]}}